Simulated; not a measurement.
{"step": "BH2F* → BH2* + F*", "face": "Rh(211)", "about": "Part of a network of reactions for the thermal atomic layer deposition of Rh on itself. The slab was cut from the crystal at rev-vdW-DF2's lattice (a = 3.811 Å), and is 8.4 Å thick, with its lowest 50% of atoms held. It has (111) terraces three atoms wide, between (100) steps. In rev-vdW-DF2's tests of this slab with Cl, CO and an adatom, a finer k-mesh than the energies' moved an energy of adsorption by up to 0.02 eV (1.3%), a wider cell (where the site was the same) by 0.006 eV (0.4%), and more held layers by 0.03 eV (1.7%), where the percentages are of those energies' mean size. The clean slab has no moment in rev-vdW-DF2, but r²SCAN+rVV10 has a magnetic state that is 2 meV an atom lower, which isn't used.", "method": "Plane-wave PAW DFT in our DFT code. rev-vdW-DF2 made the structures and vibrations, from starts that learned potentials proposed, and r²SCAN+rVV10, optB88-vdW and RPBE are single points on those structures. optB88-vdW is close kin to rev-vdW-DF2, so their agreement shows little, and RPBE has no dispersion, so it binds large fragments too weakly. A star marks what is adsorbed. Each fragment is alone in its cell on a clean face, where a film that grows is crowded and rough. Energies are electronic, with no zero-point energy unless they say so. The slab is Rh72, with its lowest 36 atoms held, in a cell of 1.07 nm² by 25 Å, with a dipole correction. Its k-mesh is 2×2 shifted for structures and 3×3 for energies, which are extrapolated from a Gaussian smearing of 0.2 eV. Each energy had a search for lower electronic states. rev-vdW-DF2's also tested for a magnet, and the other methods have spin only where it found one. Wavenumbers are with the slab held still, so by the reduced mass the stretch of a bond to one of its atoms is too low, by up to about half where that atom is much the lighter. Reactants and products are each at their lowest found, and apart, from runs that aren't among those timed here. Free molecules and solids were relaxed in rev-vdW-DF2 too, in cells and meshes of their own, and each method has one cutoff for them and the slab. Atoms count as bonded within 1.22 times the sum of their covalent radii plus 0.1 Å, and hollows of different stacking aren't told apart.", "search": "The learned potential PET-MAD began 36 scans and 80 guesses with the bonds half made, and refined the lowest, which it also tried at 24 other places. Another learned potential climbed from 32 copies of the lowest tops. DFT tried 1 of the lowest paths, and a lower one may exist. Moves between sites and conformers are taken to be faster than the step. One calculator jumped between all these structures, which is the likely cause of any warning on its trajectory's energy.", "known_errors": ["Against 15 barriers of small molecules on Ru, Rh, Ir and NiAl, derived from measurements (three are those of functionals that match molecular beams, one of them RPBE), the mean absolute error was 0.41 eV (46% of the mean size) in rev-vdW-DF2, 0.50 (55%) in r²SCAN+rVV10, 0.35 (39%) in optB88-vdW and 0.16 (18%) in RPBE. On average rev-vdW-DF2 put the 7 from the gas 0.56 eV (77%) too low, the 5 splittings on the surface 0.29 eV (31%) too low and the 3 recombinations 0.28 eV (22%) too high. In rev-vdW-DF2, 29 differences between them of over 0.2 eV (0.87 on average) were 58% off, and 86% had the right sign. So rev-vdW-DF2 missed our pass mark (0.2 eV and 25%, with differences under 50% off and 85% right in sign). RPBE met it. Trends between faces are barely tested. No measured case had a halogen, a precursor or a large ligand, or was on Mo or a silicide.", "A random 162 steps were searched again on PET-MAD alone, about three times as hard and from another seed. In rev-vdW-DF2 its top was over 0.1 eV lower (about 14% of a typical barrier) in 24, and that much higher in 11. Only 10 of the lower ones were converged saddles that lead to the products, and those were at most 0.5 eV lower.", "As a test of the program alone, VASP made r²SCAN+rVV10 single points on the same structures for 1099 steps of smaller fragments without spin. Its barriers differed from our DFT code's by a mean 0.004 eV (0.6% of their mean size), and by at most 0.03."], "outcome": "On the lowest proposed path DFT couldn't converge this step's saddle, so the barrier is only an estimate, which may be too high or too low. The top is no stationary point: DFT relaxed it with its reacting coordinates held where PET-MAD's path was highest, and with springs on any other bond within the adsorbate that was about to part. Its distances from the slab were held too, as a first relaxation slid away from that point or was otherwise unsound. ", "reaction_energy_eV": {"rev-vdW-DF2": 0.49, "r²SCAN+rVV10": 0.42, "optB88-vdW": 0.56, "RPBE": 0.63, "range": "0.21 eV, 40% of their mean size (0.14 eV without RPBE)", "signs": "agree"}, "in_rev-vdW-DF2": {"apart": {"BH2F*": "B to 2 Rh; H to 1 Rh (×2)", "BH2*": "B to 5 Rh; H to 2 Rh; H to 1 Rh", "F*": "F to 2 Rh"}, "at_the_top": {"bonds_to_the_slab_Å": {"B1–Rh(s)": [2.01, 2.04], "H3–Rh(s)": [1.68], "F4–Rh(s)": [2.17, 2.27]}, "own_bonds_Å": {"B1–H2": 1.2, "B1–H3": 1.39}, "bader_charge_e": -0.37, "bader_charges_e": {"B1": 1.04, "H2": -0.53, "H3": -0.25, "F4": -0.63}, "work_function_eV": {"clean": 5.15, "with_it": 5.26}, "d_band_centre_of_the_bonded_atoms_when_clean_eV": -1.68, "largest_move_of_a_slab_atom_Å": 0.13, "wavenumbers_cm-1": "255i 95 124 275 296 342 519 580 726 1206 1765 2558"}}, "notes": ["No barrier was sought between the gas and its adsorbed state."], "run_times": ["a search for a fragment's poses with the learned potential PET-MAD (76 atoms): 268 s on 16 vCPUs (Intel Xeon).", "a search for a step's saddles with the learned potential PET-MAD (76 atoms): 6,301 s on 16 vCPUs (Intel Xeon).", "rev-vdW-DF2 search for a saddle and its ends in our DFT code, with the learned potential PET-MAD choosing the steps, 2 runs (76 atoms): 942 to 6,755 s each on 16 vCPUs (AMD EPYC, Intel Xeon).", "rev-vdW-DF2 relaxation of a slab in our DFT code (72 atoms): 34 s on 16 vCPUs (AMD EPYC).", "rev-vdW-DF2 single point on a slab in our DFT code, with a search for lower electronic states, 3 runs (72 to 76 atoms): 25 to 363 s each on 16 vCPUs (AMD EPYC).", "r²SCAN+rVV10 single point on a slab in our DFT code, with a search for lower electronic states, 2 runs (72 to 76 atoms): 122 to 149 s each on 16 vCPUs (AMD EPYC).", "optB88-vdW single point on a slab in our DFT code, with a search for lower electronic states, 2 runs (72 to 76 atoms): 38 to 72 s each on 16 vCPUs (AMD EPYC).", "RPBE single point on a slab in our DFT code, with a search for lower electronic states, 2 runs (72 to 76 atoms): 29 to 65 s each on 16 vCPUs (AMD EPYC).", "searches for saddles and their ends with a learned potential, and not DFT (76 atoms): 13 s on one shared H100.", "rev-vdW-DF2 relaxation of a held top in our DFT code, with the learned potential PET-MAD choosing the steps (76 atoms): 108 s on 16 vCPUs (AMD EPYC).", "rev-vdW-DF2 force constants of an adsorbate by finite differences in our DFT code (76 atoms): 943 s on 16 vCPUs (Intel Xeon)."]}